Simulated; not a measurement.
{"property": "migration barrier of a dopant or an impurity", "host": "Ru", "host_structure": "hcp", "guest": "Zn", "defect": "Zn on a site of Ru, paired with a vacancy of Ru", "definition": "The highest point of the lowest path that was found on which the guest can travel without end in at least one direction, counted from the defect's lowest form (a form is a relaxed local minimum). As for diffusion in equilibrium, the path needn't pass through that form, though a guest that starts there has to get out of it first. Only paths on which the vacancy stays within 3.8 Å of the guest's site count, so the path has any way that the vacancy needs round the guest as well as their exchange. It leaves out the energy to form the vacancy.", "method": "Plane-wave PAW DFT in our DFT code, on the host's r²SCAN lattice, with the supercell fixed and all atoms free. Forms were relaxed from many starts and joined by climbing-image elastic bands, in r²SCAN at 420 eV, in 96 sites with 2×2×2 k-points. In all it took 8 relaxations and 17 bands in r²SCAN. r²SCAN's barrier is from single points on the deciding structures, at 520 eV with 4×4×4 k-points. It has no spin polarisation. There is no zero-point, thermal, spin–orbit or added dispersion term.", "known_errors": "r²SCAN missed 10 measured activation energies of solutes in Cu and Al by 0.23 eV on average (at worst 0.56 too low). No other host was checked. The search can miss a lower form or path. A second one, with other random starts and twice the effort, moved 3 of 97 barriers by over 0.1 eV. VASP, on the same structures, came within 0.02 eV of 18 r²SCAN barriers of closed-shell defects in hosts with a gap, on average, and 0.11 at worst.", "migration_barrier_eV": {"r2SCAN": 2.14}, "r2SCAN_barrier_is_for_travel": "in all three dimensions", "highest_hop_in_which_the_guest_moves": {"top_over_the_lowest_form_eV": {"r2SCAN": 0.92}, "top_over_its_own_lower_end_in_r2SCAN_as_relaxed_eV": 0.88}, "diffusion_by_thermal_vacancies": {"about": "The activation energy is the formation energy, less the binding (positive if they attract), plus the migration barrier, all in r²SCAN.", "r2SCAN_vacancy_formation_eV": 2.89, "r2SCAN_binding_of_the_lowest_pair_eV": 0.31, "r2SCAN_activation_energy_eV": 4.72}, "directions": {"about": "These are r²SCAN's as relaxed, and those by extent count from form A. Directions and planes are in the conventional cell, and stand for their equivalents, which together may span more dimensions than one path does. All but the lowest had a lighter search, and so are upper bounds.", "r2SCAN_barriers_by_extent_of_travel_eV": {"in all three dimensions": 2.15}}, "path": {"about": "Structures and energies here are r²SCAN's as relaxed, before the final single points, and energies count from form A. A letter stands for all of a form's copies by symmetry, and a hop may be taken either way. Up to five of the lowest forms are listed, with those on the path. Other atoms than those named may lie well off their sites.", "forms": {"A": {"r2SCAN_energy_eV": 0.0, "is": "Zn on a site of Ru, with a site of Ru empty 2.6 Å from its own. Nearest to the guest are 11 Ru at 2.63 to 2.75 Å."}, "B": {"r2SCAN_energy_eV": 0.11, "is": "Zn on a site of Ru, with a site of Ru empty 2.7 Å from its own. Nearest to the guest are 11 Ru at 2.65 to 2.81 Å."}, "C": {"r2SCAN_energy_eV": 0.35, "is": "Zn on a site of Ru, with a site of Ru empty 3.8 Å from its own. Nearest to the guest are 12 Ru at 2.65 to 2.73 Å."}}, "hops": [{"hop": 1, "between": ["A", "B"], "largest_moves": "Ru by 2.6 Å", "r2SCAN_energies_along_it_eV": [0.0, 0.41, 1.62, 2.15, 1.8, 1.1, 0.51, 0.16], "is_the_highest": true}, {"hop": 2, "between": ["A", "A"], "largest_moves": "Zn by 2.5 Å", "r2SCAN_energies_along_it_eV": [0.0, 0.24, 0.72, 0.88, 0.69, 0.23, 0.0]}], "a_sequence_of_hops_that_repeats": [1, 1, 2], "at_the_highest_saddle": "Nearest to the guest are 11 Ru at 2.49 to 2.87 Å."}, "r2SCAN_as_relaxed_by_sites_in_the_supercell_eV": {"96": 2.15}, "structures": {"about": "The cells are the host's r²SCAN ones. The atoms are those within 4.5 Å of the guest, in Å from it, as r²SCAN relaxed them. The saddle needn't lie beside the lowest form.", "space_group": "P6_3/mmc (194)", "conventional_cell_ang": [[2.704, 0.0, 0.0], [-1.352, 2.342, 0.0], [0.0, 0.0, 4.261]], "supercell_ang": [[10.817, 0.0, 0.0], [-5.408, 9.368, 0.0], [0.0, 0.0, 12.784]], "lowest_form": ["Zn 0.00 0.00 0.00", "Ru -0.04 1.58 2.11", "Ru -1.39 -0.75 2.11", "Ru 2.68 -0.01 -0.06", "Ru 1.34 -2.32 -0.06", "Ru 1.31 -0.76 -2.21", "Ru 1.33 2.36 -0.04", "Ru -1.38 -2.33 -0.04", "Ru -0.04 1.58 -2.22", "Ru -1.39 -0.76 -2.22", "Ru -2.75 0.02 -0.06", "Ru -1.40 2.37 -0.06", "Ru 2.67 1.57 2.07", "Ru -0.03 -3.10 2.07", "Ru 2.66 1.58 -2.17", "Ru -0.03 -3.09 -2.17", "Ru -2.75 1.58 2.07", "Ru -2.74 1.58 -2.19", "Ru 0.00 0.00 4.20", "Ru -0.03 0.02 -4.31"], "highest_saddle": ["Zn 0.00 0.00 0.00", "Ru 2.17 -0.42 1.13", "Ru -1.22 -0.81 -2.11", "Ru -2.61 -0.02 0.06", "Ru 0.17 1.55 -2.10", "Ru -1.20 2.34 0.07", "Ru -1.16 -0.79 2.23", "Ru 0.22 1.50 2.20", "Ru 1.54 -0.77 -2.04", "Ru -1.19 -2.39 0.08", "Ru 1.55 2.28 0.09", "Ru 1.48 -2.46 0.02", "Ru -2.54 1.54 -2.06", "Ru -2.53 1.55 2.21", "Ru 0.14 -3.15 -2.06", "Ru 2.87 1.51 -2.05", "Ru 0.17 -3.15 2.20", "Ru 2.90 1.64 2.27", "Ru 0.18 -0.03 -4.16", "Ru 0.21 -0.04 4.34", "Ru -3.90 -0.80 -2.07"]}, "warnings_in_any_run_including_those_set_aside": {"cutoff_below_recommended": "The cutoff of 420 eV is below the recommended 500 eV.", "neb_end_point": "The last end point has a residual force of 0.194 eV/Å, so the barrier from this end point is underestimated."}, "run_times": ["a stretch of the search, which is many r²SCAN relaxations and elastic bands, in our DFT code, 3 runs (95 atoms): 1,410 to 6,183 s each on 16 vCPUs (AMD EPYC).", "r²SCAN single point, at the higher cutoff and on the finer mesh, in our DFT code, 7 runs (95 atoms): 189 to 326 s each on 16 vCPUs (AMD EPYC).", "r²SCAN relaxation and single point of a cell without the pair, in our DFT code, 3 runs (95 to 96 atoms): 270 to 405 s each on 16 vCPUs (AMD EPYC)."]}